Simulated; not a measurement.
{"formula": "MgZn2As2", "space_group": "P-3m1", "property": "electric field gradients and quadrupole couplings", "method": {"name": "r²SCAN", "program": "dft", "known_error": "In our tests on 74 crystals, 83 quadrupole couplings of various elements lay typically 10% from the measured ones, and within 25% four times in five, though small ones can be far off."}, "notes": ["The gradients are for atoms at rest. Vzz is the tensor's principal value of largest size. A coupling is the size of eQVzz/h, for the isotope's tabulated quadrupole moment Q (Stone, IAEA, INDC(NDS)-0833, 2021)."], "caution": "The crystal's structure or ground state is in some doubt; see the notes after the results.", "values": {"sites": {"Mg": {"Vzz_1e21_V_per_m2": 0.114, "asymmetry": 0.0, "isotope": "25Mg", "quadrupole_coupling_size_MHz": 0.547, "highest_NQR_line_MHz": 0.164}, "Zn": {"Vzz_1e21_V_per_m2": 0.57, "asymmetry": 0.0, "isotope": "67Zn", "quadrupole_coupling_size_MHz": 1.69, "highest_NQR_line_MHz": 0.508}, "As": {"Vzz_1e21_V_per_m2": 2.15, "asymmetry": 0.0, "Vzz_axis": "along c (towards a neighbouring Zn)", "isotope": "75As", "quadrupole_coupling_size_MHz": 16.1, "highest_NQR_line_MHz": 8.07}}}, "structure": {"cell": {"a": 4.05, "c": 6.688}, "sites": [["Mg", "1a", 0, 0, 0], ["Zn", "2d", "1/3", "2/3", 0.3732], ["As", "2d", "1/3", "2/3", 0.7605]], "relaxed_in": "r²SCAN", "starting_structure": "a calculated one, made by putting other elements into a structure from the Materials Project or the Crystallography Open Database and relaxing it with the learned potential PET-OMat"}, "ground_state": {"method": "r²SCAN", "program": "dft", "energy_above_hull_meV_per_atom": 0, "magnetic_order": "none"}, "notes_on_the_results": {"notes": ["By Löwdin's projections, As's p orbital along the axis of Vzz holds 1.59 electrons, and the two across it 1.62 each on average. These counts move charge from anions to cations, so they compare only between sites with like neighbours, and to about 0.03 electron. In our tests an imbalance of under 0.2 electron followed the gradient poorly.", "The remaining notes are on the crystal's structure and ground state.", "In r²SCAN, a gap as narrow as this crystal's is often half the real one, or less."]}, "run_times": {"this_property": ["r²SCAN single point with electric field gradients (5 atoms, 450 k-points): 6 s on 4 vCPUs (AMD EPYC).", "r²SCAN single point (5 atoms, 450 k-points): 7 s on 4 vCPUs (AMD EPYC).", "Together these used 52 vCPU-seconds."]}}